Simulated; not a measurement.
{"step": "Mo(cyclo[CCHCHCHCHCH])(C6H6)* → Mo(C6H6)* + cyclo[CCHCHCHCHCH]*", "abbreviations": {"C6H6": "benzene, C6H6"}, "face": "Mo(111)", "about": "Part of a network of reactions for the thermal atomic layer deposition of Mo on itself. The slab was cut from the crystal at rev-vdW-DF2's lattice (a = 3.149 Å), and is 9.7 Å thick, with its lowest 50% of atoms held. In rev-vdW-DF2 its surface energy is 8% above that of the lowest face that was tried, (110). In rev-vdW-DF2's tests of this slab with Cl, CO and an adatom, a finer k-mesh than the energies' moved an energy of adsorption by up to 0.03 eV (1.5%), a wider cell (where the site was the same) by 0.010 eV (0.6%), and more held layers by 0.06 eV (3.7%), where the percentages are of those energies' mean size.", "method": "Plane-wave PAW DFT in our DFT code. rev-vdW-DF2 made the structures and vibrations, from starts that learned potentials proposed, and r²SCAN+rVV10, optB88-vdW and RPBE are single points on those structures. optB88-vdW is close kin to rev-vdW-DF2, so their agreement shows little, and RPBE has no dispersion, so it binds large fragments too weakly. A star marks what is adsorbed. Each fragment is alone in its cell on a clean face, where a film that grows is crowded and rough. Energies are electronic, with no zero-point energy unless they say so. The slab is Mo108, with its lowest 54 atoms held, in a cell of 1.55 nm² by 27.5 Å, with a dipole correction. Its k-mesh is 2×2 shifted for structures and 2×2 shifted for energies, which are extrapolated from a Gaussian smearing of 0.2 eV. Each energy had a search for lower electronic states. rev-vdW-DF2's also tested for a magnet, and the other methods have spin only where it found one. Wavenumbers are with the slab held still, so by the reduced mass the stretch of a bond to one of its atoms is too low, by up to about half where that atom is much the lighter. Reactants and products are each at their lowest found, and apart, from runs that aren't among those timed here. Atoms count as bonded within 1.22 times the sum of their covalent radii plus 0.1 Å, and hollows of different stacking aren't told apart.", "search": "The learned potential PET-MAD began 32 scans, and refined the lowest, which it also tried at 24 other places. Another learned potential climbed from 32 copies of the lowest tops. DFT tried 3 of the lowest paths, and a lower one may exist. Moves between sites and conformers are taken to be faster than the step. One calculator jumped between all these structures, which is the likely cause of any warning on its trajectory's energy.", "known_errors": ["Against 15 barriers of small molecules on Ru, Rh, Ir and NiAl, derived from measurements (three are those of functionals that match molecular beams, one of them RPBE), the mean absolute error was 0.41 eV (46% of the mean size) in rev-vdW-DF2, 0.50 (55%) in r²SCAN+rVV10, 0.35 (39%) in optB88-vdW and 0.16 (18%) in RPBE. On average rev-vdW-DF2 put the 7 from the gas 0.56 eV (77%) too low, the 5 splittings on the surface 0.29 eV (31%) too low and the 3 recombinations 0.28 eV (22%) too high. In rev-vdW-DF2, 29 differences between them of over 0.2 eV (0.87 on average) were 58% off, and 86% had the right sign. So rev-vdW-DF2 missed our pass mark (0.2 eV and 25%, with differences under 50% off and 85% right in sign). RPBE met it. Trends between faces are barely tested. No measured case had a halogen, a precursor or a large ligand, or was on Mo or a silicide.", "In all 26 whole reactions that were checked against tabulated enthalpies (of metal halides, carbonyls and RuO₄), all four methods put the way from the gaseous precursor to the film too far uphill, by a mean 1.6 to 1.9 eV a molecule (47% to 57% of the mean size). Their spread doesn't show this error, and how it's shared among the steps is unknown.", "A random 162 steps were searched again on PET-MAD alone, about three times as hard and from another seed. In rev-vdW-DF2 its top was over 0.1 eV lower (about 14% of a typical barrier) in 24, and that much higher in 11. Only 10 of the lower ones were converged saddles that lead to the products, and those were at most 0.5 eV lower.", "As a test of the program alone, VASP made r²SCAN+rVV10 single points on the same structures for 1099 steps of smaller fragments without spin. Its barriers differed from our DFT code's by a mean 0.004 eV (0.6% of their mean size), and by at most 0.03."], "outcome": "The top is a saddle that was converged on DFT's forces, with a negative curvature along its mode. DFT relaxations from its two sides gave the structures before and after it. Those could stop at 0.05 eV/Å, so either may be a shelf and no true minimum.", "top_above_the_reactants_eV": {"rev-vdW-DF2": 0.19, "r²SCAN+rVV10": 0.11, "optB88-vdW": 0.35, "RPBE": 0.38, "range": "0.27 eV, 105% of their mean size (0.24 eV without RPBE)"}, "reaction_energy_eV": {"rev-vdW-DF2": -0.22, "r²SCAN+rVV10": -0.32, "optB88-vdW": -0.17, "RPBE": -0.56, "range": "0.39 eV, 123% of their mean size (0.15 eV without RPBE)", "signs": "agree"}, "rates": {"about": "By transition-state theory, at kT/h over the highest in free energy of the top and the two sides, with no tunnelling, diffusion or count of equivalent paths. Where two fragments meet, a constant is per site, and is to be multiplied by both coverages. The adsorbate's atoms vibrate harmonically on a rigid slab, with imaginary modes and those under 50 cm⁻¹ raised to that, which understates the entropy of what is loosely bound.", "°C": [200, 300, 400], "forward": {"rev-vdW-DF2_zero_point_change_to_the_top_eV": -0.08, "rev-vdW-DF2_prefactor_over_the_top_at_300_°C_per_s": "2.0e+12", "log10_rate_constant_per_s": {"rev-vdW-DF2": [11.1, 11.3, 11.5], "r²SCAN+rVV10": [12.0, 12.0, 12.1], "optB88-vdW": [9.5, 10.0, 10.4], "RPBE": [9.1, 9.7, 10.1], "range": [2.9, 2.3, 2.0], "range_without_RPBE": [2.5, 2.0, 1.7]}}, "backward": {"rev-vdW-DF2_zero_point_change_to_the_top_eV": -0.14, "rev-vdW-DF2_prefactor_over_the_top_at_300_°C_per_s": "4.7e+11", "log10_rate_constant_per_s": {"rev-vdW-DF2": [8.8, 9.3, 9.7], "r²SCAN+rVV10": [8.6, 9.2, 9.6], "optB88-vdW": [7.6, 8.4, 8.9], "RPBE": [3.1, 4.7, 5.7], "range": [5.7, 4.6, 4.0], "range_without_RPBE": [1.2, 0.9, 0.8]}}}, "in_rev-vdW-DF2": {"apart": {"Mo(cyclo[CCHCHCHCHCH])(C6H6)*": "Mo to 7 Mo; C to 2 Mo (×4); H to 1 Mo; C to 1 Mo (×5)", "Mo(C6H6)*": "Mo to 7 Mo", "cyclo[CCHCHCHCHCH]*": "C to 2 Mo (×4); C to 1 Mo (×2)"}, "along_the_path": {"before": {"eV_against_the_top_on_the_structures_mesh": -0.16, "parting_Mo1–C19_Å": 2.65, "bonded": "Mo to 7 Mo; C to 2 Mo (×4); H to 1 Mo; C to 1 Mo (×6); C to 4 Mo"}, "top": {"eV_against_the_top_on_the_structures_mesh": 0.0, "parting_Mo1–C19_Å": 3.35, "bonded": "Mo to 7 Mo; C to 2 Mo (×3); H to 1 Mo; C to 1 Mo (×5); C to 4 Mo (×2)"}, "after": {"eV_against_the_top_on_the_structures_mesh": -0.02, "parting_Mo1–C19_Å": 3.6, "bonded": "Mo to 7 Mo; C to 2 Mo (×3); H to 1 Mo; C to 1 Mo (×5); C to 4 Mo (×2)"}}, "at_the_top": {"bonds_to_the_slab_Å": {"Mo1–Mo(s)": [2.53, 2.56, 2.69, 2.74, 3.01, 3.01, 3.07], "C2–Mo(s)": [2.24, 2.42], "H3–Mo(s)": [2.08], "C4–Mo(s)": [2.38, 2.64], "C6–Mo(s)": [2.5], "C10–Mo(s)": [2.5], "C12–Mo(s)": [2.38, 2.63], "C14–Mo(s)": [2.23, 2.24, 2.53, 2.53], "C15–Mo(s)": [2.26], "C17–Mo(s)": [2.4], "C21–Mo(s)": [2.23], "C23–Mo(s)": [2.46, 2.54, 2.54, 2.65]}, "own_bonds_Å": {"C2–C4": 1.46, "Mo1–C6": 2.46, "C4–C6": 1.45, "Mo1–C8": 2.18, "C6–C8": 1.44, "Mo1–C10": 2.46, "C8–C10": 1.45, "C2–C12": 1.46, "C10–C12": 1.46, "C14–C15": 1.47, "C15–C17": 1.43, "C17–C19": 1.41, "C19–C21": 1.45, "C14–C23": 1.51, "C21–C23": 1.47, "C23–H24": 1.16}, "bader_charge_e": -2.32, "bader_charges_e": {"Mo1": 0.32, "C2": -0.28, "C4": -0.2, "C6": -0.21, "C8": -0.19, "C10": -0.22, "C12": -0.2, "C14": -0.61, "C15": -0.2, "C17": -0.15, "C19": -0.07, "C21": -0.21, "C23": -0.34}, "work_function_eV": {"clean": 4.27, "with_it": 3.66}, "d_band_centre_of_the_bonded_atoms_when_clean_eV": -0.17, "largest_move_of_a_slab_atom_Å": 0.23, "wavenumbers_cm-1": "68i 110 138 143 151 168 177 185 189 194 225 247 271 289 322 345 348 419 493 508 538 546 566 582 600 638 674 684 704 714 730 758 782 798 828 839 871 873 894 924 929 952 971 1011 1039 1053 1090 1095 1111 1132 1196 1243 1282 1283 1294 1310 1348 1354 1370 1373 1403 2319 2532 2944 3015 3016 3034 3045 3046 3060 3070 3077", "structure_Å": "Mo1 0.00 0.00 0.94; C2 0.00 3.50 1.57; H3 0.00 4.56 1.97; C4 1.25 2.77 1.80; H5 2.15 3.38 1.87; C6 1.23 1.48 2.47; H7 2.14 1.15 2.98; C8 -0.02 0.91 2.92; H9 -0.03 0.19 3.74; C10 -1.26 1.49 2.44; H11 -2.19 1.18 2.95; C12 -1.25 2.79 1.79; H13 -2.15 3.41 1.87; C14 -1.42 -4.46 0.82; C15 -0.47 -3.97 1.82; H16 0.37 -4.58 2.16; C17 -0.78 -2.73 2.48; H18 -0.08 -2.30 3.20; C19 -2.09 -2.21 2.36; H20 -2.33 -1.28 2.89; C21 -3.19 -3.02 1.89; H22 -4.07 -3.07 2.56; C23 -2.88 -4.17 1.04; H24 -3.50 -5.09 1.36; Mo(s) 0.01 0.06 -1.62; Mo(s) -0.01 2.70 -0.52; Mo(s) 2.23 -1.23 -0.67; Mo(s) -2.24 -1.17 -0.69; Mo(s) -2.24 1.36 0.15; Mo(s) -0.05 -2.42 0.21; Mo(s) 2.22 1.31 0.18; Mo(s) -0.01 5.39 0.06; Mo(s) -2.20 -3.77 -1.49; Mo(s) 0.05 -5.13 -0.71; Mo(s) -2.22 -6.40 0.02; Mo(s) -4.35 -2.44 0.07; Mo(s) -4.51 -5.06 -0.69"}}, "notes": ["Whatever has over nine atoms other than H is in a wider cell than the rest. Each energy is taken against its own cell's clean slab."], "doubts": ["Some of these results are doubtful; see the notes after them."], "notes_on_the_results": {"doubts": ["Mo(cyclo[CCHCHCHCHCH])(C6H6)* has a ring that lies on the slab, and holds its Mo by only one carbon, so it's well on the way to splitting."]}, "run_times": ["a search for a fragment's poses with the learned potential PET-MAD (132 atoms): 1,417 s on 16 vCPUs (AMD EPYC).", "a search for a step's saddles with the learned potential PET-MAD (132 atoms): 840 s on 16 vCPUs (AMD EPYC).", "rev-vdW-DF2 search for a saddle and its ends in our DFT code, with the learned potential PET-MAD choosing the steps, 2 runs (132 atoms): 1,098 to 1,874 s each on 16 vCPUs (AMD EPYC, Intel Xeon).", "rev-vdW-DF2 relaxation of a slab in our DFT code (108 atoms): 110 s on 16 vCPUs (AMD EPYC).", "rev-vdW-DF2 single point on a slab in our DFT code, with a search for lower electronic states, 3 runs (108 to 132 atoms): 54 to 1,926 s each on 16 vCPUs (AMD EPYC, Intel Xeon).", "r²SCAN+rVV10 single point on a slab in our DFT code, with a search for lower electronic states, 2 runs (108 to 132 atoms): 330 to 444 s each on 16 vCPUs (AMD EPYC, Intel Xeon).", "optB88-vdW single point on a slab in our DFT code, with a search for lower electronic states, 2 runs (108 to 132 atoms): 64 to 121 s each on 16 vCPUs (AMD EPYC).", "RPBE single point on a slab in our DFT code, with a search for lower electronic states, 2 runs (108 to 132 atoms): 70 to 99 s each on 16 vCPUs (AMD EPYC).", "searches for saddles and their ends with a learned potential, and not DFT (132 atoms): 35 s on one shared H100.", "rev-vdW-DF2 force constants of an adsorbate by finite differences in our DFT code, 4 runs (132 atoms): 1,081 to 2,425 s each on 16 vCPUs (AMD EPYC)."]}